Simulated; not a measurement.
{"formula": "SiSe2", "space_group": "P2_1/c", "property": "point defect", "of": {"defect": "F on Se's site", "site": ["Se", "4e", 0.0084, 0.0488, 0.7524]}, "method": {"name": "DD-RSH-CAM supercell at one k-point, with the atoms held where r²SCAN+rVV10 left them after a search in PBEsol, and corrected for its size", "program": "VASP 6.6.1, with our DFT code for the band gap and the permittivities, and pydefect 0.10.1 for the correction", "known_error": "Seventeen donors' levels were 0.19 eV from measured ones on average, but the six deeper than 0.1 eV were 0.4 off and the worst 1.7."}, "notes": ["Only the nearest neighbours are listed, so longer bonds may be left out.", "The exact exchange is cut off at 7.8 Å, the radius of a sphere of the supercell's volume, but the nearest images lie only 9.6 Å apart. So electrons partly exchange with their own copies, which lowers the valence band, and can put a level in DD-RSH-CAM too high in the gap by some tenths of an eV.", "The remaining notes are on the crystal's structure and ground state.", "The gap in r²SCAN+rVV10 is typically 20 to 30% too narrow, by our tests."], "caution": "Some of these results are doubtful; see the notes after them.", "structure": {"cell": {"a": 6.302, "b": 16.984, "c": 6.173, "beta": 100.23}, "sites": [["Si", "4e", 0.1231, 0.0644, 0.1221], ["Si", "4e", 0.3649, 0.1951, 0.3578], ["Se", "4e", 0.0084, 0.0488, 0.7524], ["Se", "4e", -0.0024, 0.6809, 0.2584], ["Se", "4e", 0.4929, 0.1918, 0.7288], ["Se", "4e", 0.4856, 0.0778, 0.2434]], "relaxed_in": "r²SCAN+rVV10", "starting_structure": "a calculated one from the Materials Cloud three-dimensional crystals database, as copied in the data set Massive Atomic Diversity"}, "values": {"host_band_gap_eV": 3.86, "stable_charges": [1, 0, -1], "transition_levels": [{"charges": "+1/0", "above_valence_band_eV": 1.68, "below_conduction_band_eV": 2.18}, {"charges": "0/-1", "above_valence_band_eV": 2.57, "below_conduction_band_eV": 1.3}]}, "ground_state": {"method": "r²SCAN+rVV10", "program": "our DFT code", "energy_above_hull_meV_per_atom": 0, "magnetic_order": "none"}, "notes_on_the_results": {"notes": ["Charges from +1 to −1 were calculated, in a supercell of 72 atoms whose images lie 9.6 Å apart. There, at one mean-value k-point, away from Γ, VASP relaxed ten defect structures with PBEsol, and then, with r²SCAN+rVV10, the best at each charge that the defect held. A relaxation stops, often at its first step in the second functional, once it is predicted to gain under 4 meV more in the first or 8 meV in the second, and that gain is counted. One that runs out of steps may have up to 50 meV left. The size correction (after Kumagai and Oba) uses a static permittivity of 5.0 to 7.2 by axis. Of three sites it is on the one that is lowest at a charge of +1, by 0.00 and 0.05 eV in PBEsol. Its other charges were started only there, and on another site its levels may differ. Of the four sites that Se has, only three were calculated.", "VASP then ran DD-RSH-CAM on three of the defect's structures and on the perfect cell, with the atoms held. Those are the states that were stable in r²SCAN or might become so, and the hybrid hasn't tested any other charge. The valence-band top is the perfect cell's highest level, moved by r²SCAN's step from its k-point to the true top, and the gap of 3.9 eV is DD-RSH-CAM's by our DFT code. DD-RSH-CAM's share of exact exchange falls from 100% at short range to 20% at long range, which is the inverse of the crystal's electronic permittivity, and is half way between at 0.4 Å.", "As the Fermi level rises through the gap, the defect's charge goes from +1 to 0, then −1. (+1/0) lies 1.68 eV above the valence-band top and 2.18 eV below the conduction-band bottom. (0/−1) lies 2.57 eV above the valence-band top and 1.30 eV below the conduction-band bottom.", "Counting from the valence-band top, the study from r²SCAN+rVV10's energies, in HSE06's gap of 3.2 eV, has (+1/0) at 1.22 eV; (0/−1) at 2.05 eV. That puts (+1/0) 2.02 eV and (0/−1) 1.20 eV below HSE06's conduction-band bottom.", "At a charge of +1, it has 2 Si at 1.85 Å, where Se had 2 Si at 2.28 Å, and lies 1.0 Å off the site. At a charge of 0, with one unpaired electron and 47% of the atoms' spin on one Si, it has 1 Si at 1.61 Å, where Se had 2 Si at 2.28 Å (of which 1 Si is now 2.94 Å away), and lies 0.9 Å off the site. At a charge of −1, it has 1 Si at 1.62 Å, where Se had 2 Si at 2.28 Å (of which 1 Si is now 2.95 Å away), and lies 1.2 Å off the site, and one Si atom has moved 0.7 Å off its site.", "At a charge of −1, DD-RSH-CAM leaves a force of 1.3 eV/Å, net of any in the perfect cell, on an atom, so that state might gain up to some tenths of an eV by relaxing."]}, "run_times": {"this_property": ["Our DFT code, r²SCAN DFPT permittivity and Born charges with their ground state (24 atoms, 30 k-points, further k-points of its own for the field's response): 68 s on 16 vCPUs (AMD EPYC).", "Our DFT code, RPA@r²SCAN dielectric matrix at one q-point with its ground state (24 atoms, 2 k-points, 2,713 empty bands, 100 eV screening cutoff): 3.1 min on 16 vCPUs (AMD EPYC).", "Our DFT code, DD-RSH-CAM single point (24 atoms, 16 k-points): 2.4 min on 32 vCPUs (AMD EPYC).", "Our DFT code, DD-RSH-CAM's screened stand-in single point with band energies (24 atoms, 16 k-points, bands at 2 k-points): 4.0 min on 32 vCPUs (AMD EPYC).", "Our DFT code, r²SCAN single point, 2 runs (24 atoms): 21 s (16 k-points) and 58 s (64 k-points) on 4 vCPUs (Intel Xeon 6975P-C).", "Our DFT code, r²SCAN single point with band energies, 4 runs (24 atoms): from 17 s (30 k-points, bands at 4 k-points) to 80 s (16 k-points, bands at 30 k-points) on 4 vCPUs, summing to 3.1 min.", "Our DFT code, HSE06 single point with band energies (24 atoms, 16 k-points, bands at 2 k-points): 3.0 min on 32 vCPUs (AMD EPYC).", "Our DFT code, r²SCAN DFPT Γ-point phonons, permittivity and Born charges with their ground state (24 atoms, 30 k-points, further k-points of its own for the field's response): 8 s on one H100 GPU.", "pydefect, finite-size charge corrections, 11 runs: 2 to 3 s each on 4 vCPUs, summing to 23 s.", "Its runs, timed or not, include those on the perfect crystal, and the semilocal search for the defect's structures."]}}